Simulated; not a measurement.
{"formula": "NaSr3MoO6", "space_group": "C2/c", "property": "electric field gradients and quadrupole couplings", "method": {"name": "r²SCAN+U (U = 2.7 eV on Mo)", "program": "dft", "known_error": "In our tests on 74 crystals, none a known magnet or with a U, 83 quadrupole couplings lay typically 10% from the measured ones, but small ones can be far off, and in four salts with nearly degenerate d orbitals Fe's Mössbauer splittings were mostly 1.6 to 3 times too large."}, "notes": ["The gradients are for atoms at rest. Vzz is the tensor's principal value of largest size. A coupling is the size of eQVzz/h, for the isotope's tabulated quadrupole moment Q (Stone, IAEA, INDC(NDS)-0833, 2021). A site's number counts its element's sites in the structure's order.", "The gradients are those of the magnetic state, whose order, uneven filling of the orbitals or slight distortion can give a site a gradient or an asymmetry that the structure's symmetry forbids. Where it makes a site's atoms differ, the largest is given. An NQR line leaves out the hyperfine field of that order, which would split it.", "The remaining notes are on the crystal's structure and ground state.", "The gap in r²SCAN+U may be too narrow, but a U on Mo or W can also open a gap in a crystal that is really a metal.", "r²SCAN+U can choose the wrong magnetic order, or give one to a crystal that really has none.", "A U can give moments to a compound with one d electron that really has none, as it does the metal SrVO₃, and VO₂, whose ions really pair.", "With a U, an order of the d orbitals can distort a crystal far more than it really does."], "caution": "Some of these results are doubtful; see the notes after them.", "values": {"sites": {"Na": {"Vzz_1e21_V_per_m2": -1.62, "asymmetry": 0.31, "Vzz_axis": "at 38° to its shortest bond (to O)", "isotope": "23Na", "quadrupole_coupling_size_MHz": 4.08, "highest_NQR_line_MHz": 2.07}, "Sr1": {"Vzz_1e21_V_per_m2": -4.7, "asymmetry": 0.32, "isotope": "87Sr", "quadrupole_coupling_size_MHz": 34.7, "highest_NQR_line_MHz": 5.73}, "Sr2": {"Vzz_1e21_V_per_m2": -6.63, "asymmetry": 0.46, "isotope": "87Sr", "quadrupole_coupling_size_MHz": 48.9, "highest_NQR_line_MHz": 8.01}, "Mo": {"Vzz_1e21_V_per_m2": 7.46, "asymmetry": 0.09, "isotope": "95Mo", "quadrupole_coupling_size_MHz": 3.97, "highest_NQR_line_MHz": 1.19}, "O1": {"Vzz_1e21_V_per_m2": 2.46, "asymmetry": 0.87, "isotope": "17O", "quadrupole_coupling_size_MHz": 1.53, "highest_NQR_line_MHz": 0.412}, "O2": {"Vzz_1e21_V_per_m2": -3.04, "asymmetry": 0.69, "isotope": "17O", "quadrupole_coupling_size_MHz": 1.88, "highest_NQR_line_MHz": 0.524}, "O3": {"Vzz_1e21_V_per_m2": -0.59, "asymmetry": 0.61, "isotope": "17O", "quadrupole_coupling_size_MHz": 0.365, "highest_NQR_line_MHz": 0.103}}}, "structure": {"cell": {"a": 9.606, "b": 9.769, "c": 6.718, "beta": 91.95}, "sites": [["Na", "4e", 0, 0.7431, 0.25], ["Sr", "4e", 0, 0.3963, 0.25], ["Sr", "8f", 0.1743, 0.0706, 0.3949], ["Mo", "4c", 0.25, 0.25, 0], ["O", "8f", 0.0709, 0.1491, 0.0522], ["O", "8f", 0.1403, 0.4204, 0.9243], ["O", "8f", 0.2405, 0.1894, 0.727]], "relaxed_in": "r²SCAN+U (U = 2.7 eV on Mo)", "starting_structure": "a guess, made by putting other elements into another crystal's structure, and relaxing or resizing it with learned potentials"}, "ground_state": {"method": "r²SCAN+U", "program": "dft", "energy_above_hull_meV_per_atom": 0, "magnetic_order": "ferromagnetic"}, "notes_on_the_results": {"notes": ["Where the asymmetry is near 1, Vzz's sign and axis say little.", "The remaining notes are on the crystal's structure and ground state.", "The crystal's relaxation began in space group R-3c with 22 atoms in the primitive cell, and didn't keep that symmetry.", "The electrons with a U may settle in several states, and this is the lowest that a search found in this cell."]}, "run_times": {"this_property": ["r²SCAN+U single point with electric field gradients (22 atoms, 128 k-points, spin-polarised): 31 s on 16 vCPUs (Intel Xeon)."]}}